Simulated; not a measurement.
{"formula": "Na6Pb3P4S16", "space_group": "R3m", "property": "surface energy and band edges", "of": {"face": "(0 2 -2 1)", "terminations": ["2 Na, with 2 Na at 0.48 Å and 4 S at 0.66 Å beneath it as cut", "2 Pb, with S at 0.08 Å beneath it as cut"]}, "method": {"name": "r²SCAN on a slab", "program": "dft"}, "notes": ["The cut breaks 8.8 Na–S (2.88 to 3.10 Å), 3.7 Pb–S (2.83 to 3.24 Å) and 0.7 P–S (2.04 Å) bonds per nm², for the two new faces together.", "The slab's two sides differ, so its energy and stress are their means, and any pair of numbers is in the order of the terminations.", "The slab is bare and stoichiometric. A learned potential (PET-OMat) chose its cut.", "The values leave out spin–orbit coupling.", "The remaining notes are on the crystal's structure and ground state.", "The gap in r²SCAN is typically 20 to 30% too narrow, by our tests.", "With spin–orbit coupling a gap in r²SCAN is usually too narrow, so it needn't be nearer the real one than the gap without."], "caution": "Some of these results are doubtful; see the notes after them.", "values": {"mean_surface_energy_J_per_m2": null, "ionisation_energy_eV": null, "electron_affinity_eV": null}, "structure": {"cell": {"a": 19.495, "c": 6.202}, "sites": [["Na", "18c", 0.0207, 0.2365, 0], ["Pb", "9b", 0.2448, 0.7552, 0.1314], ["P", "3a", 0, 0, 0.7834], ["P", "9b", 0.1581, 0.8419, 0.4397], ["S", "3a", 0, 0, 0.4536], ["S", "9b", 0.0991, 0.9009, 0.3648], ["S", "9b", 0.169, 0.831, 0.7642], ["S", "9b", 0.2755, 0.7245, 0.5563], ["S", "18c", 0.0973, 0.3661, 0.3007]], "relaxed_in": "r²SCAN", "starting_structure": "a measured one from the Crystallography Open Database", "slab": {"atoms": 145, "thickness_A": 25.0, "surface_cell": {"a": 11.99, "b": 11.99, "gamma": 108.8}}}, "ground_state": {"method": "r²SCAN", "program": "dft", "energy_above_hull_meV_per_atom": 0, "magnetic_order": "none"}, "notes_on_the_results": {"notes": ["As cut, the slab has an electric field inside, from a polar cut or from charge that passes between its sides, and it wasn't relaxed. Another termination of this face needn't have one. Such a field tilts a slab's levels, and makes its energy depend on its thickness. So its figures are unreliable, and none is given as a value."], "on_the_method": {"known_error": "None applies, since it gives no value."}}, "run_times": {"this_property": ["The learned potential PET-OMat, first guess at the structure, which DFT may not use (29 atoms): 10 s on 4 vCPUs (AMD EPYC).", "The learned potential PET-OMat, screening and relaxations of candidate slabs, 6 runs (at most 128 atoms): from 92 s (1 face) to 9.7 min (12 faces) on 16 vCPUs, summing to 25 min.", "r²SCAN single point, 25 runs: from 18 s (58 atoms, 12 k-points) to 13 min (174 atoms, 25 k-points, cell with vacuum) on 16 vCPUs (AMD EPYC), summing to 66 min.", "r²SCAN single point, 5 runs (29 atoms): from 27 s (20 k-points) to 59 s (40 k-points) on 4 vCPUs (AMD EPYC), summing to 3.1 min.", "r²SCAN relaxation in a fixed cell (87 atoms, 4 k-points, cell with vacuum, 14 steps): 3.1 min on 16 vCPUs (AMD EPYC).", "r²SCAN single point with band energies (29 atoms, 16 k-points, bands at 1 k-point): 18 s on 4 vCPUs (AMD EPYC).", "HSE06 single point with band energies (29 atoms, 16 k-points, bands at 1 k-point): 49 s on 32 vCPUs (AMD EPYC).", "Together these used 26 vCPU-hours.", "These runs were for 10 cuts of its faces together."]}}